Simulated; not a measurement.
{"formula": "Ca2SiO4", "space_group": "P2_1/c", "property": "relaxed structure and formation energy", "method": {"name": "r²SCAN", "program": "dft", "known_error": "On oxides and halides in our tests, it missed measured formation enthalpies by 0.07 eV per atom and volumes by 1% on average. Its competing phases and elements may have used one too. Put on one zero, their energies agreed within 0.13 meV per atom in nine of ten, but about one magnetic run in fifty ended in another state."}, "notes": ["A learned potential took the relaxation's first steps, and DFT finished it. No distortion of lower symmetry was looked for, except any that an order of spins or orbitals brings, so the crystal may be unstable against one.", "The hull is built from a list of measured and predicted phases of these elements, in the same method. Most of those were relaxed by a learned potential and then loosely by DFT, which in a few left the potential's cell as it was.", "A label such as Ca1 counts that element's sites, in the structure's order.", "The formation energy is relative to fcc Ca, diamond Si and O₂ molecules.", "A real form can lie above another if it is made at high pressure or temperature. DFT can also misrank two forms, as r²SCAN puts rutile above anatase, and hcp Co above bcc.", "The gap in r²SCAN is typically 20 to 30% too narrow, by our tests."], "structure": {"cell": {"a": 5.505, "b": 6.738, "c": 10.387, "beta": 117.03}, "sites": [["Ca", "4e", 0.017, 0.0023, 0.2985], ["Ca", "4e", 0.2952, 0.6562, 0.5688], ["Si", "4e", 0.3494, 0.2184, 0.5817], ["O", "4e", 0.1499, 0.1679, 0.1375], ["O", "4e", 0.2752, 0.1704, 0.9271], ["O", "4e", 0.2755, 0.5138, 0.0583], ["O", "4e", 0.3287, 0.7501, 0.3066]], "relaxed_in": "r²SCAN", "before_relaxation": {"source": "a measured one from the Crystallography Open Database", "space_group": "P2_1/c", "cell": {"a": 5.505, "b": 6.755, "c": 10.437, "beta": 117.21}, "sites": [["Ca", "4e", 0.0187, 0.0024, 0.298], ["Ca", "4e", 0.297, 0.6574, 0.5697], ["Si", "4e", 0.3488, 0.2187, 0.5816], ["O", "4e", 0.1514, 0.1683, 0.1381], ["O", "4e", 0.2714, 0.1712, 0.9275], ["O", "4e", 0.2772, 0.5121, 0.06], ["O", "4e", 0.3293, 0.7481, 0.3081]]}}, "values": {"formation_energy_eV_per_atom": -3.313, "energy_above_hull_meV_per_atom": 14, "cohesive_energy_eV_per_atom": 6.2, "band_gap_eV": 5.64, "gap_is_direct": true, "least_direct_gap_eV": 5.64, "density_g_per_cm3": 3.33, "volume_Å3_per_atom": 12.26, "magnetic_order": "none", "dimensions_of_bonding": 3, "is_polar": false, "nearest_neighbours_Å": {"Si–O": 1.61, "Ca–O": 2.23}, "neighbours": {"Ca1": "8 O at 2.39 to 2.64 Å", "Ca2": "7 O at 2.23 to 2.88 Å [1 more O at 3.16 Å]", "Si": "4 O at 1.61 to 1.65 Å [SiO₄ tetrahedron, angles 103 to 112°]", "O1 and O2": "1 Si at 1.64 to 1.65 Å and 4 Ca at 2.35 to 2.63 Å", "O3": "1 Si at 1.61 Å and 3 Ca (1 at 2.23, 1 at 2.41 and 1 at 2.64 Å)", "O4": "1 Si at 1.63 Å and 4 Ca (2 at 2.39, 1 at 2.47 and 1 at 2.88 Å)"}, "shortest_distances_of_other_pairs_Å": {"Ca–Si": 2.96, "Ca–Ca": 3.43}, "lowest_mixture_of_other_formulas": [{"formula": "Ca8Si5O18", "space_group": "Pbcn", "share_of_atoms": 0.633, "formation_energy_eV_per_atom": -3.312, "structure_is_from": "the Materials Project"}, {"formula": "Ca3SiO5", "space_group": "P-1", "share_of_atoms": 0.367, "formation_energy_eV_per_atom": -3.287, "structure_is_from": "the Materials Project"}], "energy_above_that_mixture_meV_per_atom": -10}, "measured": ["Measured at an unlisted temperature: a = 5.505 Å, b = 6.755 Å, c = 10.437 Å and β = 117.21° (Yamnova et al., Crystallography Reports 56, 210, 2011; COD 9017424). The relaxed volume is 0.6% smaller. In the measured cell, the relaxed fractional coordinates put every atom within 0.03 Å of its measured place.", "The measured enthalpy of formation is −3.417 eV per atom, at 298 K, by oxide melt solution calorimetry, taken here to be of the form with space group P2_1/c (Grevel et al., Cement and Concrete Research, 2022).", "The measured bulk modulus is 103 GPa, at room temperature, by x-ray diffraction under pressure (Xiong et al., American Mineralogist, 2016).", "The measured heat capacity is 18.37 J/(K·mol of atoms), at 298 K (assessed by Robie and Hemingway, U.S. Geological Survey Bulletin 2131, 1995).", "The measured standard entropy is 18.23 J/(K·mol of atoms), at 298 K (assessed by Robie and Hemingway, U.S. Geological Survey Bulletin 2131, 1995).", "The measured linear thermal expansion is 14.1 × 10⁻⁶/K, a mean over that range, up to 923 K, by x-ray diffraction, on a powder (Xiong et al., American Mineralogist, 2016). Expansion usually quickens as a crystal warms, so a value that takes in higher temperatures tends to lie above the one at 300 K.", "The measured refractive index is 1.73, for visible light polarised along b (assessed by Fleischer et al., U.S. Geological Survey Bulletin 1627, 1984). In this crystal's measurements, a, b and c should be those of about 5.50, 6.75 and 10.44 Å. They haven't been renamed to suit the calculated cell, which may name its axes otherwise, as may the papers.", "A measured enthalpy of formation is usually for about 298 K, and from the elements in their standard states. It includes zero-point motion and the heat that the compound and its elements take up from 0 K, which a calculated formation energy leaves out.", "Measured: density 3.28 g/cm³ (monoclinic (belite)).", "Measured: density 3.338 g/cm³ (β, larnite, X-ray density).", "Measured: formation enthalpy -2308 kJ/mol, or -3.417 eV/atom (powder, 298 K, high-temperature oxide melt solution calorimetry).", "Measured: formation enthalpy -551.5 kcal/mol, or -3.416 eV/atom (β, 298 K).", "Measured: formation enthalpy -3.4165 eV/atom (β).", "Measured: volume 12.32 Å³/atom (diffraction).", "Measured: volume 12.36 Å³/atom (diffraction).", "Measured: volume 12.33 Å³/atom (diffraction)."], "notes_on_the_results": {"notes": ["Through its 8 O, Ca1 shares faces with 4 Ca, edges with 3 Ca and 2 Si, and corners with 4 Ca and 4 Si. Through its 7 O, Ca2 shares faces with 2 Ca, edges with 4 Ca and 2 Si, and corners with 6 Ca and 3 Si. Through its 4 O, Si shares edges with 4 Ca, and corners with 7 Ca.", "The crystal lies 14 meV per atom above another structure of this formula, a measured one (COD 9014595) in space group Pnma. That structure has a formation energy of −3.327 eV per atom and 13.7 Å³ per atom, and is listed with 28 atoms in its primitive cell. On its own mesh of k-points, that structure's gap is 4.8 eV in r²SCAN.", "The relaxed crystal is itself among the listed phases, one from the Materials Project, and the Materials Project or the COD lists a sample in its space group.", "No moments survive from a start with parallel spins.", "The band gap is direct, at Γ."]}, "run_times": {"relaxation_and_ground_state": ["r²SCAN single point, 2 runs (28 atoms): 6 s (120 k-points) and 7 s (30 k-points, spin-polarised) on 16 vCPUs (AMD EPYC).", "r²SCAN relaxation (28 atoms, 30 k-points, 4 steps): 5 s on 16 vCPUs (AMD EPYC).", "r²SCAN single point with band energies (28 atoms, 30 k-points, bands at 74 k-points): 9 s on 16 vCPUs (AMD EPYC).", "r²SCAN single point with band energies (28 atoms, 30 k-points, bands at 5 k-points): 9 s on 4 vCPUs (Intel Xeon).", "Together these used 7.8 vCPU-minutes."]}}